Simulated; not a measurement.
{"formula": "ErTmO2Se", "space_group": "P2_1/m", "property": "Bader charges", "method": {"name": "r²SCAN, with Bader's analysis of the density", "program": "our DFT code", "known_error": "In our tests on ten compounds of lanthanides with 4f in the core, our DFT code's charge on the lanthanide was 0.03 to 0.08 e higher than VASP's, and no other element's differed by more."}, "notes": ["A Bader charge is not an oxidation state: in a salt it's usually smaller, and in an alloy it also counts how the atoms share the space.", "Our own script averages the atoms' charges, and gives any maximum of the density on a bond between two like atoms of a non-metal or metalloid to those atoms.", "The remaining notes are on the crystal's structure and ground state.", "Er and Tm are calculated as trivalent, with their 4f electrons held in the core, so those moments and levels are left out. Their PAW files are pslibrary's, regenerated with an added f projector that was set by agreement with VASP.", "Tm's empty 4f level may really lie below the conduction band, and narrow the gap.", "The gap in r²SCAN is usually too narrow, unless a real 4f level lies inside it."], "structure": {"cell": {"a": 6.342, "b": 3.935, "c": 7.428, "beta": 106.99}, "sites": [["Er", "2e", 0.1794, 0.25, 0.4237], ["Tm", "2e", 0.1755, 0.25, 0.9158], ["O", "2e", 0.9795, 0.25, 0.6234], ["O", "2e", 0.9873, 0.25, 0.1186], ["Se", "2e", 0.5449, 0.25, 0.26]], "relaxed_in": "r²SCAN", "starting_structure": "a calculated one from the Alexandria database"}, "values": {"mean_charges_e": {"Er": 2.11, "Tm": 2.11, "O": -1.41, "Se": -1.41}, "mean_basin_volumes_Å3": {"Er": 13.9, "Tm": 13.6, "O": 12.9, "Se": 35.3}}, "ground_state": {"method": "r²SCAN", "program": "our DFT code", "energy_above_hull_meV_per_atom": 0, "magnetic_order_without_4f_moments": "none"}, "run_times": {"this_property": ["Our DFT code, r²SCAN single point with Bader charges (10 atoms, 210 k-points): 31 s on 4 vCPUs (Intel Xeon)."]}}